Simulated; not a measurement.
{"property": "how strain changes a hop's barrier", "host": "wurtzite GaN", "formula": "GaN", "defect": "an interstitial B", "symbol": "B_i", "method": "Plane-wave PAW DFT, in a supercell of 156 sites with one k-point away from Γ, Gaussian smearing of 0.01 eV and no symmetry, at 0 K and without vibrations, dispersion or spin–orbit coupling. The starts are the lowest form and the highest saddle of the lowest path for long-range travel that a search with elastic bands had found in r²SCAN, without strain and with an older build. r²SCAN relaxed the atoms to 0.005 eV/Å without strain, and to 0.01 at each strain of the series. The saddle, to twice those forces, came from a minimum-mode search that tested its curvature and order once but not its ends, and was mostly followed by relaxations across that mode and our own Newton steps along it. HSE06 and PBEsol each moved the atoms again, without strain. Each method has its own lattice and elastic constants, and its cutoff's middle is 570 eV in r²SCAN, 510 eV in HSE06 and 510 eV in PBEsol. Each relaxed cell was searched for lower electronic states. A strained one starts from the unstrained structure and magnetic order, so another form may come lower under strain. Dipoles come from the stress less the perfect supercell's, averaged over the defect's own symmetry. Charged formation energies have Kumagai and Oba's correction, with r²SCAN's static permittivity and its slope in the strain. Their dipoles take the band edge's own slope, in place of the program's estimated offset. A barrier is a plain difference of energies.", "known_error": "This kind missed its check against measurements. The main methods missed five measured migration volumes, all small, by 93% of their mean size on average. Only one was in a host with a gap, germanium, where r²SCAN has the right sign but over twice the size. No saddle's anisotropy was checked. A migration volume can depend on the supercell's size, mostly in oxides and Ge. In r²SCAN a larger supercell changed 13 of 77 migration volumes by over 10% and 0.5 Å³, with a median of 19% among those. Ten of them were among the 32 in oxides, and two among the five in Ge.", "definitions": "Strain and stress are positive in tension. The conventional cell's a lies along x and its b in the plane of x and y, and tensors are listed as xx, yy, zz, yz, xz and xy. The elastic dipole is minus the formation energy's slope in the strain, with the atoms' chemical potentials fixed. The relaxation volume is that energy's slope in the pressure, where 1 Å³ is 6.24 meV/GPa. It's the crystal's change of volume at a fixed number of sites. An atom's listed neighbours are only its nearest, and may leave out bonds that are over about a tenth longer. A charged defect's values depend on where its electrons go, and have the Fermi level tied to the valence band's top unless they name the conduction band. Where a strain splits either edge, dipoles and slopes take its mean. The barrier is the saddle's energy over the lowest form's, which needn't lie beside it, and leaves out the defect's formation. The migration dipole is the saddle's less the mean over the lowest form's orientations, and a positive migration volume means that pressure raises the barrier. Under biaxial strain the crystal is a film on the named plane with a free face, and under uniaxial stress a bar along the named direction with free sides, both by linear elasticity. Slopes are for the printed orientation under each equivalent plane or direction. The series takes at each sign the one that lowers the energy most, as if the defect could turn, and does so for the form and the saddle separately, so it gives the easiest copy of this hop, which needn't be enough for long-range travel. The barrier's slopes hold only while a strain splits the lowest form's orientations by less than kT.", "notes": ["Another form lay within 0.15 eV of the lowest, and could fall below it under strain.", "This charge needn't be the stable one at a given Fermi level.", "The series changes the barrier by more than the margin at which the search met another saddle on this path and another path's top. No such rival was strained, so at the larger strains this needn't be the barrier to travel.", "Without strain, one such path runs only within one plane, or any equivalent one, and the search found none as low that spreads further."], "host_crystal": {"space_group": "P6_3mc", "a_b_c_Å": {"r²SCAN": [3.184, 3.184, 5.184], "HSE06": [3.185, 3.185, 5.178], "PBEsol": [3.183, 3.183, 5.185]}, "volume_per_atom_Å3": {"r²SCAN": 11.38, "HSE06": 11.37, "PBEsol": 11.37}, "bulk_modulus_GPa": {"r²SCAN": 196, "HSE06": 199, "PBEsol": 189}, "elastic_constants_in_r²SCAN_GPa": {"C11": 362, "C12": 133, "C13": 94, "C33": 400, "C44": 98, "C66": 115}, "band_gap_eV": {"r²SCAN": 2.37, "HSE06": 3.22, "PBEsol": 1.89}, "gap_under_pressure_meV_per_GPa": {"r²SCAN": 35.7, "HSE06": 38.6, "PBEsol": 34.9}}, "lowest_form": {"charge": 1, "net_spin_μB": 0, "structure_in_r²SCAN": {"point_group_within_0.1_Å": "m", "in_words": "One B has 1 N at 1.27 Å and 1 Ga at 1.94 Å, and lies 0.44 Å from a site of N, which in the perfect crystal has 4 neighbours at a mean 1.95 Å. One N lies between the sites, with 1 B at 1.27 Å and 3 Ga at 2.05 to 2.08 Å. The host's other largest moves are Ga by 0.43 Å and Ga by 0.33 Å.", "nearest_atoms_Å": ["N 0.51 0.29 -0.24", "B -0.51 -0.29 0.24", "Ga -2.09 -1.20 0.89", "Ga -0.07 -0.04 -2.17", "Ga -0.08 2.02 0.77", "Ga 1.71 -1.07 0.77"]}, "Bader_charges_and_volumes_in_r²SCAN": "B +0.90 e and 8.2 Å³; N -2.06 e and 13.8 Å³; the perfect host's Ga +1.67 e and 9.2 Å³; the perfect host's N -1.67 e and 13.6 Å³", "elastic_dipole_eV": {"r²SCAN": [22.2, 17.8, 12.3, -1.8, -3.2, 3.8], "HSE06": [22.1, 17.6, 12.3, -1.9, -3.2, 3.9], "PBEsol": [20.8, 16.8, 11.6, -1.7, -2.9, 3.4]}, "relaxation_volume_Å3": {"r²SCAN": 14.2, "HSE06": 13.9, "PBEsol": 13.9}, "relaxation_volume_with_the_Fermi_level_at_the_conduction_band_Å3": {"r²SCAN": 19.9, "HSE06": 20.1, "PBEsol": 19.5}}, "saddle": {"charge": 1, "net_spin_μB": 0, "structure_in_r²SCAN": {"point_group_within_0.1_Å": "m", "in_words": "One B lies between the sites, with 2 N at 1.54 Å and 2 Ga at 2.22 to 2.23 Å. The host's other largest moves are Ga by 0.37 Å.", "nearest_atoms_Å": ["B 0.00 0.00 0.00", "N 1.08 0.92 0.61", "N -0.26 -1.39 0.61", "Ga 1.16 1.08 -1.55", "Ga -0.36 -1.56 -1.55", "Ga 1.48 -0.85 1.47"]}, "Bader_charges_and_volumes_in_r²SCAN": "B +0.95 e and 5.6 Å³", "elastic_dipole_eV": {"r²SCAN": [10.8, 4.7, 18.5, 0.6, -1.0, -5.3], "HSE06": [10.3, 4.2, 18.2, 0.6, -1.1, -5.3], "PBEsol": [10.8, 5.2, 17.6, 0.6, -1.0, -4.9]}, "relaxation_volume_Å3": {"r²SCAN": 9.3, "HSE06": 8.8, "PBEsol": 9.5}, "relaxation_volume_with_the_Fermi_level_at_the_conduction_band_Å3": {"r²SCAN": 15.0, "HSE06": 15.0, "PBEsol": 15.1}}, "hop": {"largest_moves_between_its_ends": "B by (0.8, 2.0, 0.0) Å and N by (0.2, 0.6, -0.9) Å", "barrier_eV": {"r²SCAN": 1.41, "HSE06": 1.35, "PBEsol": 1.07}, "migration_dipole_eV": {"r²SCAN": [-9.1, -15.2, 6.2, 0.6, -1.0, -5.3], "HSE06": [-9.5, -15.6, 5.9, 0.6, -1.1, -5.3], "PBEsol": [-8.0, -13.6, 6.0, 0.6, -1.0, -4.9]}, "migration_volume_Å3": {"r²SCAN": -4.9, "HSE06": -5.1, "PBEsol": -4.4}, "slopes_of_the_barrier": {"meV_per_%_of_biaxial_strain": {"(0 0 1)": {"r²SCAN": 273, "HSE06": 279, "PBEsol": 245}}, "meV_per_%_of_strain_under_uniaxial_stress": {"[1 0 0], [0 1 0]": {"r²SCAN": 52, "HSE06": 54, "PBEsol": 45}, "[1 1 0]": {"r²SCAN": 173, "HSE06": 176, "PBEsol": 157}}}, "classical_rates_with_an_assumed_prefactor_of_1e13_per_s": {"at_400_°C": {"log10_of_hops_per_s": {"r²SCAN": 2.4, "HSE06": 2.9, "PBEsol": 5.0}, "factor_at_1_GPa_of_pressure": {"r²SCAN": 1.7, "HSE06": 1.7, "PBEsol": 1.6}, "range_of_the_methods_in_decades": 2.5}, "at_1000_°C": {"log10_of_hops_per_s": {"r²SCAN": 7.4, "HSE06": 7.6, "PBEsol": 8.7}, "factor_at_1_GPa_of_pressure": {"r²SCAN": 1.3, "HSE06": 1.3, "PBEsol": 1.3}, "range_of_the_methods_in_decades": 1.3}}}, "agreement_of_the_methods": "Each of the defect's volumes and slopes has 3 methods. Of the 8 that aren't close to zero, they agree on every sign, and their range is a median 9% of the largest size.", "series_in_r²SCAN": {"hydrostatic_pressure": {"volume_change_%": [-1.5, 0.0, 1.5], "pressure_GPa": [3.05, 0.0, -2.84], "lowest_form": {"mean_distance_from_B_to_its_1_nearest_N_Å": [1.274, 1.275, 1.276]}, "saddle": {"mean_distance_from_B_to_its_2_nearest_N_Å": [1.542, 1.542, 1.542]}, "barrier_eV": [1.317, 1.411, 1.499]}, "biaxial_strain_on_(0 0 1)": {"strain_%": [-2.0, -1.0, 0.0, 1.0, 2.0], "stress_GPa": [-9.67, -4.67, 0.0, 4.32, 8.31], "volume_change_per_unit_strain": 1.53, "lowest_form": {"mean_distance_from_B_to_its_1_nearest_N_Å": [1.271, 1.273, 1.275, 1.277, 1.278]}, "saddle": {"mean_distance_from_B_to_its_2_nearest_N_Å": [1.533, 1.538, 1.542, 1.544, 1.541]}, "barrier_eV": [0.814, 1.124, 1.411, 1.669, 1.895]}, "uniaxial_stress_along_[1 0 0]_unless_another_is_named": {"strain_%": [-1.0, 0.0, 1.0], "stress_GPa": [-3.1, 0.0, 2.98], "volume_change_per_unit_strain": 0.52, "lowest_form": {"direction": ["[0 1 0]", null, "[1 0 0]"], "mean_distance_from_B_to_its_1_nearest_N_Å": [1.275, 1.275, 1.276]}, "saddle": {"direction": ["[1 1 0]", null, "[1 0 0]"], "mean_distance_from_B_to_its_2_nearest_N_Å": [1.535, 1.542, 1.54]}, "barrier_eV": [1.291, 1.411, 1.498]}}, "run_times": ["r²SCAN relaxation and search for lower states of the perfect supercell, in the DFT code (156 atoms): 181 s on 8 vCPUs (AMD EPYC).", "r²SCAN relaxation and search for lower states, in the DFT code (157 atoms): 218 s on 8 vCPUs (AMD EPYC).", "r²SCAN relaxations and searches for lower states under strain of the perfect supercell, in the DFT code, 5 runs (156 atoms): 207 to 513 s each on 8 vCPUs (AMD EPYC).", "r²SCAN relaxations and searches for lower states under strain, in the DFT code (157 atoms): 1,511 s on 8 vCPUs (AMD EPYC).", "r²SCAN saddle search and search for lower states, in the DFT code (157 atoms): 1,242 s on 8 vCPUs (AMD EPYC).", "r²SCAN saddle searches and searches for lower states under strain, in the DFT code (157 atoms): 3,295 s on 8 vCPUs (AMD EPYC).", "HSE06 relaxation and search for lower states of the perfect supercell, in the DFT code (156 atoms): 30 s on one H200.", "HSE06 relaxation and search for lower states, in the DFT code (157 atoms): 32 s on one H200.", "HSE06 saddle search and search for lower states, in the DFT code (157 atoms): 34 s on one H200.", "PBEsol relaxation and search for lower states of the perfect supercell, in the DFT code (156 atoms): 77 s on 8 vCPUs (AMD EPYC).", "PBEsol relaxation and search for lower states, in the DFT code (157 atoms): 146 s on 8 vCPUs (AMD EPYC).", "PBEsol saddle search and search for lower states, in the DFT code (157 atoms): 168 s on 8 vCPUs (AMD EPYC)."]}